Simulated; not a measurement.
{"formula": "Y2In3", "space_group": "Cmce", "property": "relaxed structure and formation energy", "method": {"name": "r²SCAN", "program": "dft", "known_error": "On alloys and other crystals with few anions or none in our tests, it missed measured formation enthalpies by 0.05 eV per atom and volumes by 1.5% on average. Its competing phases and elements may have used any of our builds. Put on one zero, their energies agreed within 0.13 meV per atom in nine of ten, but about one magnetic run in fifty ended in another state."}, "notes": ["The hull is built from a list of measured and predicted phases of these elements, in the same method. Most of those were relaxed by a learned potential and then loosely by DFT, which in a few left the potential's cell as it was.", "In our tests the cohesive energies of 22 transition metals missed by 0.4 eV per atom on average, and a compound carries its elements' errors in proportion.", "The states at the Fermi level are averaged over about 0.1 eV.", "A label such as In1 counts that element's sites, in the structure's order.", "The formation energy is relative to hcp Y (ferromagnetic in r²SCAN, unlike the real metal; the moments lower that metal by about 40 meV per Y atom) and tetragonal In."], "values": {"formation_energy_eV_per_atom": -0.499, "energy_above_hull_meV_per_atom": 123, "cohesive_energy_eV_per_atom": 3.59, "band_gap_eV": 0.0, "states_at_fermi_level_per_eV_per_atom": 0.71, "unenhanced_sommerfeld_coefficient_mJ_per_K2_per_mol_of_atoms": 1.66, "density_g_per_cm3": 6.45, "volume_Å3_per_atom": 26.91, "magnetic_order": "none", "dimensions_of_bonding": 3, "is_polar": false, "nearest_neighbours_Å": {"In–In": 2.86, "Y–In": 3.15}, "neighbours": {"Y": "10 In at 3.15 to 3.80 Å and 3 Y (1 at 3.58 and 2 at 3.93 Å)", "In1": "4 In at 2.86 Å and 8 Y (4 at 3.57, 2 at 3.64 and 2 at 3.80 Å) [icosahedron]", "In2": "4 In (2 at 2.86 and 2 at 3.09 Å) and 6 Y (2 at 3.15, 2 at 3.30 and 2 at 3.44 Å)"}, "lowest_mixture_of_other_formulas": [{"formula": "Y3In5", "space_group": "Pnma", "share_of_atoms": 0.8, "formation_energy_eV_per_atom": -0.621, "structure_is_from": "the Materials Project"}, {"formula": "YIn", "space_group": "Cmcm", "share_of_atoms": 0.2, "formation_energy_eV_per_atom": -0.621, "structure_is_by_analogy": true}], "energy_above_that_mixture_meV_per_atom": 123}, "structure": {"cell": {"a": 6.181, "b": 10.584, "c": 8.226}, "sites": [["Y", "8f", 0, 0.1495, 0.3979], ["In", "4a", 0, 0, 0], ["In", "8e", 0.25, 0.3824, 0.25]], "relaxed_in": "r²SCAN", "before_relaxation": {"source": "a guess, made by putting other elements into a known structure and scaling its cell", "space_group": "Cmce", "cell": {"a": 5.766, "b": 11.182, "c": 8.368}, "sites": [["Y", "8f", 0, 0.1558, 0.4015], ["In", "4a", 0, 0, 0], ["In", "8e", 0.25, 0.4044, 0.25]]}}, "notes_on_the_results": {"notes": ["DFT reaches this structure both by itself and after a learned potential has taken the relaxation's first steps. No distortion of lower symmetry was looked for, except any that an order of spins or orbitals brings, so the crystal may be unstable against one.", "Another structure of this formula, one from Alexandria in space group Fdd2, lies 104 meV per atom below the crystal. That structure has a formation energy of −0.603 eV per atom and 26.2 Å³ per atom, and is listed with 10 atoms in its primitive cell. On its own mesh of k-points, that structure's gap is zero in r²SCAN.", "The YIn in the mixture lies 17 meV per atom below a measured form, which is in space group Pm-3m (COD 1539397).", "No lower state came from starting with parallel or opposed spins. The first, coarse run had moments, which died in the relaxation."]}, "run_times": {"relaxation_and_ground_state": ["The learned potential PET-MAD, first guess at the structure, which DFT may not use (10 atoms): 15 s on 4 vCPUs (Intel Xeon).", "r²SCAN single point, 9 runs (10 atoms): from 17 s (144 k-points, light settings) to 51 s (144 k-points, spin-polarised, light settings) on 4 vCPUs (Intel Xeon), summing to 5.4 min.", "r²SCAN single point, 3 runs (spin-polarised, light settings): from 7 s (10 atoms, 144 k-points) to 18 s (20 atoms, 72 k-points) on 16 vCPUs, summing to 33 s.", "r²SCAN relaxation, 2 runs (10 atoms, 144 k-points, spin-polarised, 5 steps): 9 to 14 s each on 16 vCPUs (AMD EPYC).", "r²SCAN relaxation, 2 runs (10 atoms): 18 s (60 k-points, 3 steps) and 23 s (72 k-points, 5 steps) on 4 vCPUs (Intel Xeon).", "r²SCAN single point with band energies (10 atoms, 180 k-points, bands at 140 k-points): 6 s on 16 vCPUs (AMD EPYC).", "Together these used 42 vCPU-minutes."]}}